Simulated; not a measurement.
{"formula": "Dy2V2O7", "space_group": "Fd-3m", "property": "magnetic ordering temperature, exchange couplings and magnons", "method": {"name": "r²SCAN+U (U = 1 eV on V) fit to collinear orders' energies, with a classical Monte Carlo", "program": "Our DFT code and UppASD 6.0.2", "known_error": "On oxides and fluorides with a U it was mostly too low, and came within a quarter of the measured ordering temperature for 7 of 9 in our first test but only 1 of 11 in a second, where it gave 0.1 to 2 times the measured one, and it was far too high for a ferromagnetic iodide."}, "notes": ["The couplings are from the energies of collinear orders, with the relaxed crystal held. 10 runs were made, in cells of up to 44 atoms. The k-meshes have 32 to 64 points.", "The magnons are from linear spin-wave theory without anisotropy.", "The Curie–Weiss temperature is much rougher than an ordering temperature, and can have the wrong sign where couplings compete.", "A coupling's neighbours are the number of such pairs that an atom of its first site has, on average.", "With the same couplings, quantum spins S would have mean-field and Curie–Weiss temperatures (S + 1)/S times as large as these classical ones.", "With a U the couplings and magnons may still be too strong. Classical spins order too low, which can hide that in the temperature.", "The remaining notes are on the crystal's structure and ground state.", "Dy is calculated as trivalent, with its 4f electrons held in the core, so their moment and levels are left out. Its PAW file is pslibrary's, regenerated with an added f projector that was set by agreement with VASP.", "r²SCAN+U can choose the wrong magnetic order, or give one to a crystal that really has none.", "A U can give moments to a compound with one d electron that really has none, as it does the metal SrVO₃, and VO₂, whose ions really pair."], "caution": "The crystal's structure or ground state is in some doubt; see the notes after the results.", "values": {"curie_temperature_without_4f_moments_K": 60, "mean_field_temperature_without_4f_moments_K": 86, "curie_weiss_temperature_without_4f_moments_K": 86, "model_keeps_the_order": true, "magnon_bandwidth_meV": 59, "spin_wave_stiffness_meV_Å2": 108, "exchange_stiffness_pJ_per_m": 0.69, "mean_spins_with_what_they_induce_μB": {"V": 1.0}, "chief_couplings": [{"pair": "V–V", "distance_Å": 3.53, "neighbours": 6, "J_meV": 3.51}, {"pair": "V–V", "distance_Å": 6.12, "neighbours": 12, "J_meV": 0.03}, {"pair": "V–V", "distance_Å": 7.07, "neighbours": 12, "J_meV": 0.08}]}, "structure": {"origin_choice": 2, "cell": {"a": 9.994}, "sites": [["Dy", "16c", 0, 0, 0], ["V", "16d", 0.5, 0.5, 0.5], ["O", "8a", 0.125, 0.125, 0.125], ["O", "48f", 0.4197, 0.125, 0.125]], "relaxed_in": "r²SCAN+U (U = 1 eV on V)", "starting_structure": "a calculated one from the Materials Project"}, "ground_state": {"method": "r²SCAN+U", "program": "our DFT code", "energy_above_hull_meV_per_atom": 46, "magnetic_order_without_4f_moments": "ferromagnetic"}, "notes_on_the_results": {"notes": ["They are fitted to E = −Σ J e·e over pairs of unit vectors, so a positive J favours parallel spins. There are 4 couplings, out to 7.1 Å, which take in those of longer bonds. The fit misses the energies by 0.01 meV per spin, where those energies span 15 meV per spin. The 4f spins of Dy are left out, since those electrons are held in the core. So these results are for the other spins alone. In the real crystal the 4f spins couple to those, which can change the order, its temperature and its magnons, most where the other spins' own couplings are weak.", "All of one atom's couplings add up to: V +22.4 meV.", "In the model this order is stable against every small turn, so no spiral, canting or other order lies lower.", "The remaining notes are on the crystal's structure and ground state.", "Learned potentials relaxed some other structures of this formula and put them higher, and DFT didn't calculate them, so one may still be lower."]}, "run_times": {"this_property": ["Our DFT code, r²SCAN+U single point, 3 runs (22 atoms, 4×4×4 k-mesh, spin-polarised): 16 to 33 s each on 4 vCPUs (AMD EPYC), summing to 75 s.", "Our DFT code, r²SCAN+U single point, 7 runs (44 atoms, spin-polarised): from 15 s (32 k-points) to 32 s (36 k-points) on 16 vCPUs (AMD EPYC), summing to 2.9 min.", "UppASD, classical Heisenberg Monte Carlo temperature scan with the model's ground state and spin waves (4 spins and 60 couplings per cell, supercells of some thousands of spins): 13 s on 16 vCPUs (Intel Xeon).", "Together these used 55 vCPU-minutes."]}}